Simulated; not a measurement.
{"formula": "Ag2In2TeSe3", "space_group": "C2", "property": "surface energy and band edges", "of": {"face": "(1 1 0)", "terminations": ["Te, with In at 0.77 Å beneath it as cut", "Ag, with Se at 0.65 Å beneath it as cut"]}, "method": {"name": "r²SCAN+rVV10 on a slab, with HSE06 for the band edges that are marked so", "program": "dft", "known_error": "In our tests on ten faces, ionisation energies were on average 0.4 eV off in HSE06 and 0.8 in r²SCAN, and up to 1.1 and 1.7 too low (MgO), and seven faces' affinities 0.3 and 0.4 eV off on average, and up to 0.9 and 1.2; the surface energy is untested."}, "notes": ["The cut breaks 4.7 Ag–Te (2.77 Å), 2.4 Ag–Se (2.64 Å) and 2.4 In–Se (2.61 Å) bonds per nm², for the two new faces together.", "The slab's two sides differ, so its energy and stress are their means, and any pair of numbers is in the order of the terminations.", "The slab is bare and stoichiometric. A learned potential (PET-OMat) chose its cut and starting positions, from which r²SCAN+rVV10 relaxed it, with its middle held. A reconstruction may have been missed.", "The values leave out spin–orbit coupling.", "The remaining notes are on the crystal's structure and ground state.", "r²SCAN+rVV10 puts Cu's and Ag's filled d levels too high, so such a compound's gap is typically 0.6 to 1.1 eV too narrow, and can close."], "caution": "Some of these results are doubtful; see the notes after them.", "values": {"mean_surface_energy_J_per_m2": 0.44, "ionisation_energy_eV": [5.38, 5.56], "electron_affinity_eV": [4.97, 5.15], "ionisation_energy_hse06_eV": [5.71, 5.86], "electron_affinity_hse06_eV": [4.78, 4.93], "mean_tensile_surface_stress_averaged_over_directions_N_per_m": 0.3, "outer_atoms_move_out_from_slab_middle_A": [{"Te": -0.05}, {"Ag": -1.08}]}, "structure": {"cell": {"a": 13.485, "b": 6.165, "c": 6.248, "beta": 116.81}, "sites": [["Ag", "4c", 0.1331, 0, 0.8679], ["In", "4c", 0.1272, 0.5196, 0.3848], ["Te", "2a", 0, 0.2526, 0], ["Se", "2b", 0, 0.7603, 0.5], ["Se", "4c", 0.2507, 0.2659, 0.7412]], "relaxed_in": "r²SCAN+rVV10", "starting_structure": "a calculated one from the Open Quantum Materials Database", "slab": {"atoms": 32, "thickness_A": 21.9, "surface_cell": {"a": 6.25, "b": 7.41, "gamma": 114.2}}}, "ground_state": {"method": "r²SCAN+rVV10", "program": "dft", "energy_above_hull_meV_per_atom": 8, "magnetic_order": "none"}, "notes_on_the_results": {"notes": ["Relaxing forms new Ag–Ag bonds of 2.95 Å.", "It moves Ag atoms by up to 1.2 Å, so the values are of a face that has rearranged, and may no longer end as it was cut.", "Another cut of this face gives 0.46 J/m², as the mean of its two sides."]}, "run_times": {"this_property": ["The learned potential PET-OMat, first guess at the structure, which DFT may not use (8 atoms): 11 s on 4 vCPUs (Intel Xeon).", "The learned potential PET-OMat, screening and relaxations of candidate slabs, 3 runs (at most 128 atoms): from 55 s (1 face) to 4.7 min (15 faces) on 16 vCPUs, summing to 6.8 min.", "r²SCAN+rVV10 single point, 14 runs (cell with vacuum): from 22 s (24 atoms, 9 k-points) to 65 s (32 atoms, 20 k-points) on 16 vCPUs (AMD EPYC), summing to 10 min.", "r²SCAN+rVV10 single point, 4 runs: from 40 s (8 atoms, 140 k-points) to 1.7 min (24 atoms, 20 k-points, cell with vacuum) on 4 vCPUs, summing to 4.4 min.", "r²SCAN+rVV10 relaxation in a fixed cell (24 atoms, 12 k-points, cell with vacuum, 7 steps): 1.8 min on 4 vCPUs (AMD EPYC 9R45).", "r²SCAN+rVV10 relaxation in a fixed cell, 7 runs (12 k-points, cell with vacuum): from 52 s (24 atoms, 6 steps) to 84 s (32 atoms, 7 steps) on 16 vCPUs (AMD EPYC), summing to 7.2 min.", "r²SCAN+rVV10 single point with band energies, 4 runs (32 atoms, 20 k-points, bands at 20 k-points, cell with vacuum): 68 to 84 s each on 16 vCPUs (AMD EPYC), summing to 5.0 min.", "r²SCAN+rVV10 single point with band energies (8 atoms, 75 k-points, bands at 1 k-point): 14 s on 4 vCPUs (AMD EPYC).", "HSE06 single point with band energies (8 atoms, 75 k-points, bands at 1 k-point): 39 s on 16 vCPUs (AMD EPYC).", "HSE06 single point, 4 runs: from 1.7 min (8 atoms, 75 k-points) to 14 min (24 atoms, 9 k-points, cell with vacuum) on 16 vCPUs (AMD EPYC), summing to 41 min.", "Together these used 19 vCPU-hours.", "These runs were for 4 cuts of its faces together."]}}